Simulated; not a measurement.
{"formula": "CuAlTeS", "space_group": "Cc", "property": "point defect", "of": {"defect": "N on Te's site"}, "method": {"name": "HSE06 supercell at one k-point, with the atoms held where r²SCAN left them after a search in PBEsol, and corrected for its size", "program": "VASP 6.6.1, with our DFT code for the band gap and the permittivities, and pydefect 0.10.1 for the correction"}, "notes": ["Charges from +1 to −1 were calculated, in a supercell of 48 atoms whose images lie 10.5 Å apart. There, at one mean-value k-point, away from Γ, VASP relaxed eight defect structures with PBEsol, and then, with r²SCAN, the best at each charge that the defect held. A relaxation stops, often at its first step in the second functional, once it is predicted to gain under 4 meV more in the first or 8 meV in the second, and that gain is counted. One that runs out of steps may have up to 50 meV left. The size correction (after Kumagai and Oba) uses a static permittivity of 9.3 to 9.8 by axis.", "Only the nearest neighbours are listed, so longer bonds may be left out.", "The remaining notes are on the crystal's structure and ground state.", "r²SCAN puts Cu's and Ag's filled d levels too high, so such a compound's gap is typically 0.6 to 1.1 eV too narrow, and can close."], "caution": "Some of these results are doubtful; see the notes after them.", "values": {"host_band_gap_eV": 2.48, "stable_charges": [0, -1], "transition_levels": [{"charges": "0/-1", "above_valence_band_eV": 0.07, "below_conduction_band_eV": 2.41, "kind": "shallow acceptor"}]}, "structure": {"cell": {"a": 8.003, "b": 8.001, "c": 6.83, "beta": 124.73}, "sites": [["Cu", "4a", 0, 0.1511, 0], ["Al", "4a", 0.0449, 0.3941, 0.4986], ["Te", "4a", 0.148, 0.121, 0.7497], ["S", "4a", 0.15, 0.3788, 0.249]], "relaxed_in": "r²SCAN", "starting_structure": "a calculated one from the Open Quantum Materials Database"}, "ground_state": {"method": "r²SCAN", "program": "our DFT code", "energy_above_hull_meV_per_atom": 45, "magnetic_order": "none"}, "notes_on_the_results": {"notes": ["VASP then ran HSE06 on two of the defect's structures and on the perfect cell, with the atoms held. Those are the states that were stable in r²SCAN or might become so, and the hybrid hasn't tested any other charge. The valence-band top is the perfect cell's highest level, moved by r²SCAN's step from its k-point to the true top, and the gap of 2.5 eV is HSE06's by our DFT code. These values leave out spin–orbit coupling, which narrows the ground state's gap by 0.02 eV.", "As the Fermi level rises through the gap, the defect's charge goes from 0 to −1. (0/−1) is shallow: no deeper state of its hole was found, and a hydrogen-like model with a calculated band mass of 0.49 free-electron masses binds it by roughly 0.075 eV. No positive state was found to be stable in the gap.", "Counting from the valence-band top, the study from r²SCAN's energies, in the same gap, has (0/−1) shallow, about 0.075 eV from the valence-band top by a hydrogen-like model.", "At a charge of −1, it has 2 Al at 1.85 Å and 2 Cu at 1.92 to 1.99 Å, where Te had 2 Cu at 2.59 Å and 2 Al at 2.61 Å, and lies 0.5 Å off the site, and 2 Cu atoms have moved 1.1 to 1.3 Å towards the defect's site.", "In HSE06 some of the charge is in a band at a charge of 0, so that state is left out.", "These further numbers aren't settled. A state at a charge of 0 isn't counted, since some of the charge is in a band. If it is counted, then by HSE06's own states, at 0 and −1, (0/−1) lies 0.02 eV above the valence-band top. The energy of so spread a hole depends on the cell. At its one k-point, the perfect crystal's highest filled level lies 0.22 eV below the valence-band top, and the hole gains up to 0.12 eV by exchange with itself.", "A shallow level's depth isn't the hybrid's own, since the model takes its mass and permittivity from the study in r²SCAN. HSE06 often makes so wide a gap too narrow, by a few tenths of an eV or, in the widest, by over 2 eV, so levels may lie further from one edge or both than is given, and one just inside the true gap may be missed."], "on_the_method": {"known_error": "Only two deep acceptors' levels were checked, which were 0.06 and 0.13 eV deeper than measured."}}, "run_times": {"this_property": ["Our DFT code, r²SCAN single point (8 atoms, 60 k-points): 6 s on 4 vCPUs (AMD EPYC 9R45).", "Our DFT code, HSE06 single point with band energies (8 atoms, 60 k-points, bands at 2 k-points): 96 s on 16 vCPUs (Intel Xeon).", "Our DFT code, r²SCAN single point with band energies (8 atoms, 5×5×5 k-mesh, bands at 4 k-points): 8 s on 4 vCPUs (AMD EPYC 9R45).", "Our DFT code, r²SCAN DFPT Γ-point phonons, permittivity and Born charges with their ground state (8 atoms, 80 k-points, 288-point k-mesh for the density and further k-points of its own for the field's response): 86 s on 16 vCPUs (AMD EPYC).", "pydefect, finite-size charge corrections, 8 runs: 2 to 3 s each on 4 vCPUs (AMD EPYC), summing to 17 s.", "Its runs, timed or not, include those on the perfect crystal, and the semilocal search for the defect's structures."]}}